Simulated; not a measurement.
{"formula": "KHgI3", "space_group": "Pna2_1", "property": "phonon spectrum", "method": {"name": "harmonic phonons by finite displacements in r²SCAN+rVV10", "program": "The DFT code for the forces and phonopy 4.13 for the interpolation, with our own scripts for the force constants and sums", "known_error": "In our tests of r²SCAN on insulators without moments, the highest optical frequency at Γ, without any longitudinal shift, was typically 1.3% from the measured one (91 crystals) and the entropy at 298 K 1.2% (62), with nine in ten within about 6 and 4%, but one soft polar mode was 30% too low."}, "notes": ["The force constants are from frozen waves at 8 distinct wavevectors, on a superlattice that is at least 16 Å across.", "The LO–TO splitting is from Born charges and ε∞ found by perturbation theory with r²SCAN.", "The optical frequencies at Γ are without the shift of the longitudinal modes.", "The sums over the modes are given whether or not the crystal survives to each temperature, and leave out anharmonicity and thermal expansion.", "An instability between the calculated wavevectors could be missed, as could a weak one to a uniform strain.", "The Debye temperature is that of a Debye spectrum with the same mean frequency, and can lie far from the usual one, which rests on the sound waves.", "The dispersion's lines are in the reciprocal axes of the conventional cell, and run from Γ up to the wave that doubles the primitive cell. A point with * is interpolated, which is least sure for the lowest branches, and can make a real mode imaginary. At ζ = 0 the longitudinal modes have their shift for that direction.", "Wavevectors q are in the reciprocal axes of the conventional cell.", "The values leave out spin–orbit coupling.", "The remaining notes are on the crystal's structure and ground state.", "The gap of a halide in r²SCAN+rVV10 is typically 25 to 35% too narrow, by our tests.", "With spin–orbit coupling a gap in r²SCAN+rVV10 is usually too narrow, so it needn't be nearer the real one than the gap without."], "caution": "Some of these results are doubtful; see the notes after them.", "values": {"has_imaginary_modes": null, "highest_frequency_cm-1": 154, "optical_frequencies_at_gamma_cm-1": [5, 12, 14, 21, 22, 22, 23, 24, 25, 26, 31, 34, 36, 38, 41, 42, 42, 42, 45, 47, 48, 49, 50, 51, 52, 53, 54, 54, 56, 60, 61, 67, 69, 87, 89, 90, 98, 100, 103, 104, 104, 111, 112, 114, 115, 123, 123, 125, 126, 138, 141, 141, 143, 146, 147, 148, 150], "highest_longitudinal_frequency_at_gamma_cm-1": 154, "frequencies_at_zone_boundary_cm-1": {"q = (0, 1/2, 0)": [7, 7, 15, 15, 19, 19, 23, 23, 26, 26, 27, 27, 27, 27, 32, 32, 35, 35, 40, 40, 41, 41, 46, 46, 52, 52, 52, 52, 55, 55, 58, 58, 61, 61, 68, 68, 88, 88, 92, 92, 102, 102, 106, 106, 112, 112, 116, 116, 122, 122, 125, 125, 141, 141, 144, 144, 147, 147, 154, 154], "q = (0, 0, 1/2)": [10, 10, 13, 13, 20, 20, 22, 22, 23, 23, 25, 25, 28, 28, 32, 32, 37, 37, 38, 38, 45, 45, 47, 47, 49, 49, 50, 50, 52, 52, 58, 58, 60, 60, 69, 69, 90, 90, 99, 99, 103, 103, 104, 104, 113, 113, 115, 115, 123, 123, 126, 126, 141, 141, 143, 143, 148, 148, 149, 149], "q = (1/2, 0, 0)": [14, 14, 17, 17, 22, 22, 23, 23, 25, 25, 26, 26, 30, 30, 34, 34, 36, 36, 40, 40, 42, 42, 47, 47, 48, 48, 51, 51, 54, 54, 54, 54, 66, 66, 69, 69, 88, 88, 94, 94, 102, 102, 103, 103, 113, 113, 116, 116, 124, 124, 126, 126, 139, 139, 142, 142, 147, 147, 151, 151], "q = (0, 1/2, 1/2)": [15, 15, 16, 16, 19, 19, 22, 22, 26, 26, 27, 27, 30, 30, 32, 32, 34, 34, 38, 38, 42, 42, 44, 44, 49, 49, 52, 52, 55, 55, 57, 57, 63, 63, 68, 68, 88, 88, 92, 92, 103, 103, 105, 105, 112, 112, 117, 117, 122, 122, 125, 125, 140, 140, 144, 144, 148, 148, 152, 152], "q = (1/2, 1/2, 1/2)": [15, 15, 16, 16, 22, 22, 22, 22, 26, 26, 26, 26, 29, 29, 34, 34, 38, 38, 38, 38, 40, 40, 43, 43, 50, 50, 52, 52, 57, 57, 59, 59, 65, 65, 66, 66, 89, 89, 91, 91, 103, 103, 104, 104, 112, 112, 117, 117, 124, 124, 124, 124, 140, 140, 143, 143, 149, 149, 150, 150], "q = (1/2, 1/2, 0)": [16, 16, 19, 19, 20, 20, 24, 24, 25, 25, 28, 28, 30, 30, 31, 31, 36, 36, 38, 38, 42, 42, 44, 44, 48, 48, 52, 52, 57, 57, 58, 58, 65, 65, 66, 66, 89, 89, 92, 92, 104, 104, 104, 104, 114, 114, 116, 116, 123, 123, 124, 124, 141, 141, 143, 143, 149, 149, 150, 150], "q = (1/2, 0, 1/2)": [17, 17, 17, 17, 18, 18, 18, 18, 27, 27, 27, 27, 30, 30, 30, 30, 40, 40, 40, 40, 44, 44, 44, 44, 50, 50, 50, 50, 56, 56, 56, 56, 66, 66, 66, 66, 91, 91, 91, 91, 103, 103, 103, 103, 114, 114, 114, 114, 125, 125, 125, 125, 141, 141, 141, 141, 149, 149, 149, 149]}, "dispersion_cm-1": {"(ζ, 0, 0)": {"ζ = 0": [0, 0, 0, 8, 12, 13, 22, 22, 23, 24, 24, 26, 30, 31, 34, 36, 38, 41, 41, 41, 42, 45, 48, 49, 49, 50, 52, 52, 53, 54, 54, 56, 60, 62, 67, 69, 87, 89, 90, 98, 100, 103, 104, 108, 111, 114, 115, 118, 123, 125, 126, 128, 138, 141, 141, 143, 146, 147, 148, 154], "ζ = 1/4*": [9, 10, 15, 16, 17, 18, 21, 21, 24, 24, 24, 28, 29, 30, 35, 36, 37, 38, 40, 41, 43, 44, 47, 47, 47, 49, 49, 52, 53, 54, 55, 59, 62, 64, 67, 69, 88, 88, 91, 97, 101, 103, 104, 106, 112, 113, 115, 117, 123, 125, 126, 127, 139, 140, 142, 143, 146, 147, 149, 153], "ζ = 1/2": [14, 14, 17, 17, 22, 22, 23, 23, 25, 25, 26, 26, 30, 30, 34, 34, 36, 36, 40, 40, 42, 42, 47, 47, 48, 48, 51, 51, 54, 54, 54, 54, 66, 66, 69, 69, 88, 88, 94, 94, 102, 102, 103, 103, 113, 113, 116, 116, 124, 124, 126, 126, 139, 139, 142, 142, 147, 147, 151, 151]}, "(0, ζ, 0)": {"ζ = 0": [0, 0, 0, 5, 12, 13, 21, 22, 22, 23, 24, 25, 26, 31, 34, 36, 38, 41, 41, 42, 42, 45, 47, 48, 49, 50, 51, 52, 53, 54, 54, 57, 60, 61, 67, 70, 87, 89, 90, 98, 100, 103, 104, 111, 111, 112, 114, 118, 123, 123, 125, 126, 138, 141, 143, 146, 146, 147, 150, 154], "ζ = 1/4*": [5, 6, 12, 14, 15, 17, 21, 22, 22, 25, 25, 26, 26, 30, 31, 35, 36, 37, 40, 42, 42, 44, 46, 48, 48, 51, 52, 53, 53, 56, 56, 60, 60, 60, 66, 69, 88, 88, 90, 96, 101, 103, 104, 108, 112, 112, 115, 117, 122, 123, 125, 126, 139, 141, 143, 145, 147, 147, 152, 154], "ζ = 1/2": [7, 7, 15, 15, 19, 19, 23, 23, 26, 26, 27, 27, 27, 27, 32, 32, 35, 35, 40, 40, 41, 41, 46, 46, 52, 52, 52, 52, 55, 55, 58, 58, 61, 61, 68, 68, 88, 88, 92, 92, 102, 102, 106, 106, 112, 112, 116, 116, 122, 122, 125, 125, 141, 141, 144, 144, 147, 147, 154, 154]}, "(0, 0, ζ)": {"ζ = 0": [0, 0, 0, 5, 12, 14, 21, 22, 22, 23, 24, 25, 26, 31, 34, 36, 38, 41, 41, 41, 43, 45, 47, 48, 50, 50, 51, 52, 53, 54, 56, 56, 60, 61, 67, 69, 89, 90, 98, 99, 102, 103, 104, 104, 112, 113, 114, 115, 123, 123, 125, 126, 141, 141, 143, 143, 147, 148, 149, 150], "ζ = 1/4*": [5, 8, 13, 13, 13, 14, 22, 22, 22, 23, 24, 25, 28, 31, 31, 34, 38, 40, 40, 41, 43, 44, 46, 48, 49, 50, 50, 51, 52, 53, 57, 57, 59, 61, 68, 69, 89, 90, 98, 99, 102, 103, 103, 104, 112, 113, 114, 115, 123, 123, 125, 126, 141, 141, 143, 143, 148, 148, 149, 150], "ζ = 1/2": [10, 10, 13, 13, 20, 20, 22, 22, 23, 23, 25, 25, 28, 28, 32, 32, 37, 37, 38, 38, 45, 45, 47, 47, 49, 49, 50, 50, 52, 52, 58, 58, 60, 60, 69, 69, 90, 90, 99, 99, 103, 103, 104, 104, 113, 113, 115, 115, 123, 123, 126, 126, 141, 141, 143, 143, 148, 148, 149, 149]}}, "density_of_states": {"bin_width_cm-1": 10, "percent_of_modes": [1, 8, 14, 9, 11, 11, 6, 0, 3, 3, 7, 7, 7, 1, 10, 2]}, "mean_frequency_cm-1": 71, "mean_frequency_by_element_cm-1": {"K": 93, "Hg": 58, "I": 68}, "debye_temperature_of_the_mean_frequency_K": 137, "widest_gap_cm-1": 17, "branch_groups": [{"branches": 36, "range_cm-1": [0, 70], "kinetic_energy_percent": {"I": 70, "Hg": 24}}, {"branches": 16, "range_cm-1": [87, 128], "kinetic_energy_percent": {"K": 61, "I": 38}}, {"branches": 8, "range_cm-1": [138, 154], "kinetic_energy_percent": {"I": 59, "Hg": 39}}], "zero_point_energy_meV_per_atom": 13.2, "vibrational_free_energy_meV_per_atom": {"50 K": 9, "100 K": -4, "200 K": -46, "298 K": -100, "600 K": -310, "1000 K": -649}, "vibrational_entropy_J_per_K_mol_atoms": {"50 K": 17.6, "100 K": 31.5, "200 K": 47.8, "298 K": 57.5, "600 K": 74.9, "1000 K": 87.6}, "isochoric_heat_capacity_J_per_K_mol_atoms": {"50 K": 17.4, "100 K": 22.3, "200 K": 24.2, "298 K": 24.6, "600 K": 24.9, "1000 K": 24.9}, "isochoric_specific_heat_at_298_K_J_per_g_K": 0.198, "mean_on_site_force_constant_N_per_m": {"K": 22, "Hg": 73, "I": 49}, "rms_displacement_along_one_axis_at_298_K_Å": null, "rms_displacement_along_one_axis_at_0_K_Å": null, "rms_displacement_by_axis_at_298_K_Å": null}, "structure": {"cell": {"a": 8.439, "b": 8.252, "c": 11.653}, "sites": [["K", "4a", 0.1147, 0.0806, 0], ["Hg", "4a", 0.3262, 0.1412, 0.3404], ["I", "4a", -0.0558, 0.6861, 1.0063], ["I", "4a", 0.308, 0.3452, 0.8007], ["I", "4a", 0.2757, 0.3804, 0.1791]], "relaxed_in": "r²SCAN+rVV10", "starting_structure": "a calculated one from the Materials Project"}, "ground_state": {"method": "r²SCAN+rVV10", "program": "dft", "energy_above_hull_meV_per_atom": 1, "magnetic_order": "none"}, "notes_on_the_results": {"notes": ["The mode of 5 cm⁻¹ at Γ is within the calculation's noise of zero, and so might be imaginary.", "The zone's boundary is listed only where a wave doubles the cell. The softest mode there has 61% of its kinetic energy on I and 30% on Hg. K moves furthest.", "A mode at Γ or on the zone's boundary is too soft, beside the calculation's noise, to be sure of its frequency or that it's real, so the displacements are unsettled and may be far off, and the sums at 50 to 200 K are less sure than the rest.", "The remaining notes are on the crystal's structure and ground state.", "The crystal's relaxation moved far from the starting structure.", "The ground state's band edges weren't searched for again with spin–orbit coupling, so its gap with that may be too wide."]}, "run_times": {"this_property": ["r²SCAN+rVV10 single point (20 atoms, 32 k-points): 60 s on 4 vCPUs (AMD EPYC).", "r²SCAN+rVV10 single point, 136 runs: from 13 s (20 atoms, 32 k-points) to 3.6 min (40 atoms, 16 k-points) on 16 vCPUs, summing to 1.7 h.", "r²SCAN DFPT permittivity and Born charges with their ground state (20 atoms, 24 k-points, further k-points of its own for the field's response): 3.1 min on 4 vCPUs (Intel Xeon 6975P-C).", "phonopy, phonon spectrum and thermal properties from given force constants (20 atoms): 3 s on 4 vCPUs (AMD EPYC).", "phonopy, phonon density of states from given force constants (20 atoms): 2 s on 4 vCPUs (AMD EPYC).", "phonopy, phonon dispersion from given force constants (20 atoms): 1 s on 4 vCPUs (AMD EPYC).", "Together these used 28 vCPU-hours."]}}